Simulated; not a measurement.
{"material": "P6₃/mmc Nb₂AlC(0001) on Fm-3m Ca(111)", "family": "joints between two conductors", "design": {"substrate": "Ca", "film": "Nb2AlC", "fit": 1}, "method": "One abrupt interface between two stoichiometric slabs in vacuum, at 0 K, with the film strained to the substrate. Indices are on the axes of each space group's standard setting. Each crystal was relaxed beforehand in r²SCAN+rVV10 in VASP. The learned potential PET-MAD ranked its faces and endings, and with D3 chose the arrangement, and but for magnetic metals and some other magnets set the film's thinning and inner displacements and each slab's far face, which DFT holds as they are. r²SCAN+rVV10 in our DFT code (PAW, 480 eV, dipole correction) relaxed up to 6 Å on each side of the interface, and the same atoms of each slab alone, for up to three pairs of endings. The values are those of the pair with the highest work of separation less the cost of its two cuts, which is the potential's less what the bare slabs gain in DFT.", "check_against_measurements": {"summary": "The works were compared with published values for 30 pairs. The 6 pairs of solid elements, whose values rest on estimated surface energies, were 0.27 J/m² off (root mean square), but the 24 of a metal on a carbide, nitride or boride, mostly measured as liquid drops and then raised by 28% (the median by which the solid metals' calculated surface energies exceed their liquids' measured surface tensions), were 1.3 J/m² too high on average, and their differences hardly beat predicting none (1.15 against 1.26 J/m²). The work functions of 41 faces, nearly all of elements, were 0.31 eV off, and 0.11 eV too low on average. Works between other compounds, and the distance, are unchecked. About a fifth of the library was added after this comparison: most of its magnets, ordered alloys and semimetals, every crystal of over 24 atoms, and those with Pr, Nd or a noble gas.", "properties": {"work of separation": {"bar": "missed, with an error in a change of 1.18 J/m², against a bar of 0.45 and 1.44 for predicting no change", "least_change_taken_as_resolved": "1.45 J/m²"}, "contact potential": {"bar": "missed, with an error in a change of 0.41 eV, against a bar of 0.30 and 0.82 for predicting no change", "least_change_taken_as_resolved": "0.45 eV"}}}, "warnings": ["Nothing tests how far the two crystals would react in time, or whether this interface could be grown. Other faces, endings or oxygen contents can give very different values."], "substrate": {"formula": "Ca", "space_group": "Fm-3m", "lattice_lengths_A": [5.555, 5.555, 5.555], "face": "(111)", "cells_in_the_ending": 1, "outer_planes_before_relaxing": "Ca, Ca at 3.2 Å", "bare_work_function_eV": 3.12}, "film": {"formula": "Nb2AlC", "space_group": "P6_3/mmc", "lattice_lengths_A": [3.097, 3.097, 13.922], "face": "(0001)", "cells_in_the_ending": 1, "outer_planes_before_relaxing": "Nb, C at 1.3 Å, Nb at 2.5 Å", "on_the_relaxed_bare_face": "each element's outermost atom lies at a depth of 0.0 Å for Nb, 1.3 Å for C and 4.9 Å for Al", "note": "The lattice lengths are the unstrained crystal's, and the bare levels the strained film's.", "bare_work_function_eV": 4.96}, "fit": "7 cells of Nb₂AlC(0001) on 4 of Ca(111), with [41-50] along [10-1], in 53.4 Å² and 72 atoms; the film is strained by −4.1% and −4.1% in the plane and +2.9% along its normal", "values": {"work_of_separation_J_per_m2": 2.43, "shortest_distance_across_A": 3.07, "contact_potential_eV": 1.84}, "standard_errors": {}, "definitions": {"work_of_separation_J_per_m2": "The energy to part the interface into two relaxed slabs, with the film still strained.", "shortest_distance_across_A": "The shortest distance between an atom of the substrate and one of the film.", "contact_potential_eV": "The film's work function less the substrate's, on the bare faces that join."}, "search": ["the learned potential PET-MAD, with D3's dispersion, relaxed 32 placings of 2 pairs of endings, and has a work of separation of 2.81 J/m² for this one", "Nb₂AlC ends, before relaxing and in one cell of its face, in Nb, C at 1.3 Å, Nb at 2.5 Å"], "other_endings": ["in the same DFT with Nb₂AlC ending in Al, Nb at 2.2 Å, which ranks 0.82 J/m² behind: contact potential +1.09 eV and work of separation 1.70 J/m², with a bare work function of 4.21 eV for Nb₂AlC and Al–Ca nearest across (its joined cell's furthest atom, of Al, moved 0.27 Å)"], "bonding": "shortest distance across 3.07 Å (Nb–Ca, the film's atom first); contacts within 1.17 times their covalent radii and 0.7 Å of both atoms' shortest: Nb–Ca 20.6 per nm² at 3.07–3.75 Å", "structure": {"cell_A": [[7.856, 0.0, 0.0], [-3.928, 6.803, 0.0], [0.0, 0.0, 38.4]], "symbols": "Ca Ca Ca Ca Ca Ca Ca Ca Ca Ca Ca Ca Ca Ca Ca Ca Al Nb C Nb Al Nb C Nb Al Nb C Nb Al Nb C Nb Al Nb C Nb Al Nb C Nb Al Nb C Nb Al Nb C Nb Al Nb C Nb Al Nb C Nb Al Nb C Nb Al Nb C Nb Al Nb C Nb Al Nb C Nb", "substrate_atoms": 16, "positions_from_the_learned_potential_A": [[-1.97, 3.41, 6.94], [1.97, 1.14, 10.09], [-0.0, 2.27, 13.29], [3.94, 6.7, 16.56], [-0.0, 0.01, 6.94], [0.0, 4.54, 10.09], [-1.98, 5.63, 13.27], [5.92, 3.18, 16.55], [1.96, 3.41, 6.94], [5.89, 1.14, 10.09], [3.9, 2.25, 13.3], [-0.1, 6.58, 16.58], [3.93, 0.01, 6.94], [3.93, 4.54, 10.09], [1.95, 5.68, 13.3], [1.94, 3.36, 16.55], [6.31, 0.47, 31.46], [4.62, 0.79, 29.18], [5.74, 2.09, 27.9], [6.3, 0.47, 26.6], [4.62, 0.79, 24.31], [6.31, 0.47, 22.03], [5.75, 2.09, 20.69], [4.64, 0.81, 19.46], [-0.43, 6.3, 31.46], [-2.11, 6.62, 29.18], [2.93, 1.11, 27.9], [-0.43, 6.3, 26.6], [-2.12, 6.62, 24.31], [-0.43, 6.29, 22.02], [2.94, 1.1, 20.7], [-2.12, 6.62, 19.43], [1.82, 4.36, 31.46], [0.13, 4.68, 29.18], [1.25, 5.97, 27.9], [1.81, 4.36, 26.6], [0.13, 4.68, 24.31], [1.81, 4.36, 22.03], [1.24, 5.98, 20.68], [0.12, 4.67, 19.41], [4.62, 5.33, 31.46], [2.94, 5.65, 29.18], [0.13, 0.14, 27.9], [4.62, 5.33, 26.6], [2.94, 5.65, 24.31], [4.62, 5.33, 22.03], [0.13, 0.14, 20.67], [2.91, 5.64, 19.44], [-0.99, 3.38, 31.46], [5.18, 3.71, 29.18], [-1.56, 5.0, 27.9], [-1.0, 3.38, 26.6], [5.18, 3.71, 24.31], [-0.99, 3.38, 22.03], [-1.55, 5.01, 20.68], [5.16, 3.73, 19.48], [1.26, 1.44, 31.46], [-0.43, 1.76, 29.18], [0.69, 3.06, 27.9], [1.25, 1.44, 26.6], [-0.43, 1.76, 24.31], [1.25, 1.44, 22.03], [0.69, 3.06, 20.69], [-0.43, 1.77, 19.42], [4.06, 2.41, 31.46], [2.37, 2.73, 29.18], [3.49, 4.03, 27.9], [4.06, 2.41, 26.6], [2.37, 2.74, 24.31], [4.06, 2.41, 22.04], [3.48, 4.03, 20.71], [2.38, 2.71, 19.49]], "relaxed_positions_A": [[-1.97, 3.41, 6.94], [1.97, 1.14, 10.09], [0.01, 2.25, 13.3], [3.94, 6.79, 16.58], [-0.0, 0.01, 6.94], [0.0, 4.54, 10.09], [-1.96, 5.65, 13.3], [5.94, 3.38, 16.57], [1.96, 3.41, 6.94], [5.89, 1.14, 10.09], [3.93, 2.26, 13.28], [-0.02, 6.81, 16.58], [3.93, 0.01, 6.94], [3.93, 4.54, 10.09], [1.96, 5.66, 13.3], [1.99, 3.43, 16.57], [6.29, 0.45, 31.5], [4.61, 0.77, 29.23], [5.73, 2.07, 27.95], [6.29, 0.45, 26.65], [4.61, 0.77, 24.36], [6.29, 0.44, 22.07], [5.74, 2.08, 20.77], [4.63, 0.79, 19.51], [-0.44, 6.28, 31.5], [-2.13, 6.6, 29.23], [2.92, 1.09, 27.95], [-0.45, 6.28, 26.65], [-2.13, 6.6, 24.36], [-0.45, 6.28, 22.06], [2.93, 1.08, 20.77], [-2.13, 6.61, 19.47], [1.8, 4.34, 31.5], [0.12, 4.66, 29.23], [1.24, 5.95, 27.95], [1.8, 4.34, 26.65], [0.12, 4.66, 24.36], [1.79, 4.34, 22.07], [1.23, 5.95, 20.75], [0.11, 4.66, 19.45], [4.61, 5.31, 31.5], [2.92, 5.63, 29.23], [0.11, 0.12, 27.95], [4.6, 5.31, 26.65], [2.92, 5.63, 24.36], [4.61, 5.31, 22.07], [0.11, 0.12, 20.75], [2.91, 5.63, 19.48], [-1.0, 3.36, 31.5], [5.17, 3.69, 29.23], [-1.57, 4.98, 27.95], [-1.01, 3.36, 26.65], [5.17, 3.69, 24.36], [-1.01, 3.37, 22.07], [-1.56, 4.99, 20.75], [5.15, 3.71, 19.52], [1.24, 1.42, 31.5], [-0.44, 1.74, 29.23], [0.68, 3.04, 27.95], [1.24, 1.42, 26.65], [-0.44, 1.74, 24.36], [1.23, 1.42, 22.07], [0.67, 3.04, 20.75], [-0.44, 1.75, 19.47], [4.05, 2.39, 31.5], [2.36, 2.71, 29.23], [3.48, 4.01, 27.95], [4.04, 2.39, 26.65], [2.36, 2.72, 24.36], [4.04, 2.39, 22.08], [3.47, 4.01, 20.77], [2.36, 2.69, 19.52]], "largest_force_eV_per_A": 0.025}, "run_times": ["structure search with the learned potential PET-MAD and D3 (72 atoms): 78 s on 16 vCPUs (AMD EPYC).", "r²SCAN+rVV10 relaxation of a slab in our DFT code, 4 runs (56 to 72 atoms): 43 to 226 s each on 16 vCPUs (AMD EPYC, Intel Xeon).", "r²SCAN+rVV10 single point of a slab in our DFT code, 4 runs (56 to 72 atoms): 52 to 150 s each on 16 vCPUs (AMD EPYC).", "r²SCAN+rVV10 relaxation of a slab in our DFT code (16 atoms): 25 s on 16 vCPUs (AMD EPYC).", "r²SCAN+rVV10 single point of a slab in our DFT code (16 atoms): 43 s on 16 vCPUs (AMD EPYC)."]}